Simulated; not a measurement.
{"material": "amorphous La₄₅Te₅₅ oxide", "nominal_atomic_percent": {"La": 16.22, "O": 63.96, "Te": 19.82}, "how_its_cells_were_made": "The learned potential PET-MAD-S 1.6 cooled 6 melts of about 99 atoms (starting temperature 3400 to 3800 K) at 75 to 83 K/ps, with its pressure corrected to DFT's, to 45% of their starting temperature, and then to 300 K in a few ps. VASP, in r²SCAN+rVV10 without spin, then relaxed each glass's atoms and volume at 0 K. Springs kept the hot anions from pairing. So fast a quench leaves more disorder than a real glass has, and the composition may really crystallise or unmix.", "cell": "Number 6 of 6. One cell's values scatter about the glass's.", "atoms_in_the_cell": {"La": 16, "O": 64, "Te": 20}, "structure": {"method": "A learned potential's quench, last relaxed in r²SCAN+rVV10 by our DFT code.", "cubic_cell_side_angstrom": 12.055, "positions_angstrom": {"La": [[2.21, 10.05, 1.61], [8.91, 3.25, 8.91], [1.41, 6.6, 3.12], [5.63, 5.96, 8.72], [2.41, 7.66, 7.3], [0.95, 1.19, 8.54], [4.87, 1.48, 8.45], [6.04, 9.7, 1.56], [11.37, 11.39, 11.37], [8.26, 5.68, 11.7], [11.55, 5.93, 6.4], [8.1, 8.85, 5.6], [7.57, 0.65, 11.52], [4.11, 6.45, 0.45], [9.96, 8.21, 2.22], [10.38, 1.77, 5.79]], "O": [[10.16, 4.2, 10.81], [2.85, 4.95, 1.93], [0.49, 8.99, 3.1], [8.18, 2.53, 6.58], [0.37, 4.32, 2.85], [7.34, 6.95, 7.22], [11.75, 6.76, 1.36], [5.94, 5.49, 11.24], [2.93, 1.14, 7.05], [1.27, 11.82, 3.13], [4.27, 10.18, 3.15], [2.71, 2.98, 9.22], [9.11, 11.24, 9.95], [0.49, 0.72, 6.01], [11.81, 11.43, 9.02], [5.67, 3.58, 9.36], [1.83, 5.58, 5.37], [9.41, 10.31, 0.44], [9.76, 1.55, 11.27], [0.22, 7.53, 8.25], [10.3, 9.55, 4.46], [7.43, 0.29, 1.83], [5.44, 1.44, 10.92], [1.52, 5.12, 7.95], [2.02, 2.06, 1.55], [10.79, 2.23, 7.9], [9.8, 7.57, 6.63], [8.69, 0.59, 4.46], [5.46, 4.5, 1.95], [8.13, 7.46, 3.67], [7.89, 5.41, 9.35], [11.48, 0.94, 1.24], [6.64, 8.03, 9.92], [7.86, 8.16, 0.62], [1.66, 11.52, 11.86], [10.1, 7.42, 11.64], [11.57, 9.18, 10.19], [6.02, 0.64, 6.34], [2.57, 7.78, 1.52], [3.26, 0.14, 9.75], [0.45, 7.91, 5.51], [7.4, 3.22, 11.51], [1.51, 9.82, 7.8], [5.74, 7.31, 2.11], [4.1, 5.83, 6.84], [7.69, 10.26, 7.67], [7.42, 0.94, 8.95], [10.86, 6.37, 3.85], [2.97, 8.73, 5.15], [3.32, 5.61, 10.18], [0.24, 2.14, 10.66], [4.24, 11.31, 0.48], [8.1, 5.52, 1.96], [2.39, 2.15, 4.47], [4.15, 4.57, 4.35], [4.59, 8.66, 11.65], [10.65, 3.92, 4.96], [6.9, 10.35, 11.42], [0.01, 9.27, 0.56], [4.2, 8.08, 8.83], [7.88, 10.12, 3.26], [5.82, 8.61, 4.97], [9.8, 5.18, 7.73], [5.45, 3.28, 6.68]], "Te": [[6.82, 6.17, 3.17], [6.58, 2.24, 5.59], [8.65, 11.74, 8.21], [4.45, 9.85, 5.0], [0.64, 1.5, 2.63], [8.85, 11.68, 2.86], [2.28, 0.54, 5.38], [3.17, 4.41, 6.05], [1.84, 4.55, 9.72], [3.95, 3.63, 2.66], [11.79, 9.47, 8.31], [3.23, 0.57, 11.6], [11.99, 7.64, 11.68], [8.93, 6.82, 8.24], [0.1, 9.61, 4.82], [8.48, 9.23, 11.19], [11.02, 2.83, 11.84], [5.54, 3.48, 11.24], [5.21, 9.24, 9.97], [10.64, 4.62, 3.19]]}}, "density": {"method": "The volume that VASP's r²SCAN+rVV10 gave after the learned potential's quench.", "known_error": "It was 4% from the measured density (root mean square) in 45 oxide glasses and dense films.", "g_per_cm3": 5.5}, "thermal_conductivity": {"method": "Calculated by the harmonic theory of Allen and Feldman, in r²SCAN+rVV10 without spin, by our plane-wave PAW DFT code. That relaxed the cell's atoms again at its volume, to 0.003 eV/Å, and found its force constants by perturbation theory, at 500 eV and Γ. They were interpolated to 4×4×4 wavevectors, with the long-ranged forces of the Born charges. A mode's diffusivity sums its couplings to the others by the heat flux, and we gave that sum's delta function a Gaussian's standard deviation of 0.79 meV, which is four spacings of the lower half of the modes. The modes have Bose–Einstein statistics, and the structure is frozen at every temperature. Anharmonicity, the long free paths of sound waves, any electrons' heat and a film's interfaces are left out.", "known_error": "It usually reads low, and it failed its check on films. For about 55 bulk oxide glasses at room temperature, it gave a median 0.8 of the measured value, and 0.65 to 1.1 for eight in ten. About a quarter of those were measured as diffusivities, which we multiplied by our own heat capacities. For 19 oxide and nitride films the median was 0.8 too, but that range was 0.5 to 1.6, and it predicted the changes between one laboratory's films no better than assuming none. In–Zn and In–Ga–Zn oxides read 0.45 to 0.75, and no oxide of Hf or Zr could be checked. Other temperatures are nearly unchecked, and the cold values can be much lower still, as Si₃N₄'s was at 100 K.", "cautions": ["Some of these results are doubtful; see the notes after them."], "at_300_k_w_per_m_k": 0.469, "along_x_y_and_z_at_300_k_w_per_m_k": [0.492, 0.463, 0.452], "by_temperature_w_per_m_k": {"100 K": 0.297, "150 K": 0.367, "200 K": 0.414, "250 K": 0.446, "300 K": 0.469, "400 K": 0.498, "500 K": 0.514, "600 K": 0.524}, "notes_on_the_results": {"cautions": ["In this cell, some interpolated modes away from Γ are imaginary, and are left out."]}}, "dielectric_response": {"method": "Perturbation theory in r²SCAN+rVV10 by our DFT code, on a shifted 2×2×2 mesh, with the ions' part from the harmonic modes at Γ. One soft mode can dominate that part in a cell.", "known_error": "These weren't themselves checked against measurements. In 356 oxide cells both constants were a median 2% above those of a method in VASP, whose static constant erred by about 25% against measured oxides. That one was 1.6 to 1.8 times too high for five of nine films with much La or Zr, and only 0.4 to 0.6 of the four highest measured constants, those of Nb₂O₅, SrTa₂O₆, LaLuO₃ and a bismuth borate.", "electronic_dielectric_constant": 3.94, "static_dielectric_constant": 15.4, "mean_born_charges_e": {"La": 4.25, "O": -2.15, "Te": 3.47}}, "run_times": ["r²SCAN+rVV10 relaxation, perturbation theory with a field and Allen–Feldman sums in our DFT code (100 atoms): 835 s on 16 vCPUs (AMD EPYC)."]}